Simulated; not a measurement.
{"material": "amorphous Al₆₆Ta₂₁Hf₁₃ oxide", "nominal_atomic_percent": {"Al": 23.78, "Hf": 4.68, "O": 63.96, "Ta": 7.57}, "how_its_cells_were_made": "The learned potential PET-MAD-S 1.6 cooled 6 melts of about 99 atoms (starting temperature 3200 to 4200 K) at 70 to 92 K/ps, with its pressure corrected to DFT's, to 45% of their starting temperature, and then to 300 K in a few ps. VASP, in r²SCAN+rVV10 without spin, then relaxed each glass's atoms and volume at 0 K. Springs kept the hot anions from pairing. So fast a quench leaves more disorder than a real glass has, and the composition may really crystallise or unmix.", "cell": "Number 6 of 6. One cell's values scatter about the glass's.", "atoms_in_the_cell": {"Al": 24, "Hf": 5, "O": 66, "Ta": 8}, "structure": {"method": "A learned potential's quench, last relaxed in r²SCAN+rVV10 by our DFT code.", "cubic_cell_side_angstrom": 10.607, "positions_angstrom": {"Al": [[8.49, 0.19, 1.83], [0.61, 2.22, 8.24], [4.98, 7.26, 3.03], [4.19, 0.28, 8.34], [1.42, 6.89, 3.21], [6.45, 6.93, 10.55], [6.96, 10.06, 9.69], [10.32, 7.47, 5.85], [2.5, 4.51, 2.29], [3.51, 6.52, 0.87], [8.67, 2.31, 5.49], [5.28, 10.48, 3.29], [9.02, 3.35, 3.06], [2.23, 4.82, 7.62], [5.01, 3.97, 9.23], [9.14, 7.99, 8.23], [9.89, 5.11, 8.35], [1.17, 3.71, 4.67], [0.45, 9.93, 2.95], [2.67, 1.36, 2.72], [5.59, 2.61, 6.61], [3.02, 2.33, 5.84], [10.11, 9.95, 9.68], [2.66, 3.42, 10.45]], "Hf": [[2.07, 8.33, 8.54], [0.08, 0.18, 6.44], [7.99, 9.51, 4.48], [5.68, 3.49, 3.45], [2.5, 9.13, 4.8]], "O": [[1.61, 1.63, 6.79], [2.34, 4.06, 6.02], [1.0, 0.83, 2.25], [5.2, 0.37, 9.86], [1.31, 5.01, 3.48], [9.37, 9.59, 2.86], [3.5, 0.12, 3.9], [0.81, 10.31, 4.65], [0.2, 0.39, 8.51], [7.69, 6.97, 8.69], [2.32, 6.53, 7.88], [2.56, 5.08, 0.57], [9.91, 6.53, 7.3], [7.64, 5.46, 5.9], [5.96, 8.66, 10.24], [8.67, 5.16, 2.98], [4.75, 2.76, 5.11], [1.69, 8.7, 2.92], [6.67, 7.82, 3.79], [4.24, 1.66, 7.27], [7.3, 0.58, 0.51], [4.8, 9.06, 2.18], [1.36, 2.31, 9.91], [8.94, 0.53, 5.28], [5.22, 6.65, 1.25], [7.95, 6.68, 0.86], [10.08, 5.64, 9.99], [3.25, 4.04, 8.83], [5.48, 6.77, 6.81], [4.38, 2.96, 0.05], [0.18, 6.84, 1.91], [7.4, 8.6, 6.34], [9.89, 8.93, 6.78], [6.52, 2.86, 9.51], [10.12, 3.85, 1.52], [1.99, 2.86, 1.56], [3.09, 7.95, 10.54], [2.22, 2.36, 4.19], [9.15, 1.8, 2.19], [7.63, 2.97, 4.14], [4.04, 3.93, 2.67], [3.3, 0.37, 1.23], [0.22, 8.37, 9.23], [1.21, 7.33, 4.96], [5.52, 4.12, 7.5], [9.07, 7.5, 4.59], [2.98, 10.05, 9.29], [5.23, 1.52, 2.44], [4.23, 8.01, 4.67], [4.78, 9.48, 7.47], [8.53, 9.24, 9.39], [7.1, 10.43, 2.91], [5.78, 5.58, 9.5], [7.28, 2.4, 6.62], [1.99, 9.33, 6.77], [7.41, 0.61, 8.42], [5.87, 5.55, 3.71], [9.47, 2.36, 9.86], [5.91, 10.14, 4.96], [0.64, 4.07, 8.04], [3.13, 6.56, 2.61], [8.3, 4.36, 8.18], [9.99, 0.15, 0.58], [6.81, 3.4, 1.59], [9.67, 2.12, 7.13], [10.07, 3.21, 4.6]], "Ta": [[8.14, 2.3, 8.5], [6.76, 5.68, 7.66], [0.13, 2.05, 0.92], [7.65, 6.2, 4.21], [5.97, 2.04, 0.7], [5.57, 8.57, 6.09], [4.14, 9.59, 0.38], [9.55, 5.77, 1.13]]}}, "density": {"method": "The volume that VASP's r²SCAN+rVV10 gave after the learned potential's quench.", "known_error": "It was 4% from the measured density (root mean square) in 45 oxide glasses and dense films.", "g_per_cm3": 5.63}, "thermal_conductivity": {"method": "Calculated by the harmonic theory of Allen and Feldman, in r²SCAN+rVV10 without spin, by our plane-wave PAW DFT code. That relaxed the cell's atoms again at its volume, to 0.003 eV/Å, and found its force constants by perturbation theory, at 500 eV and Γ. They were interpolated to 4×4×4 wavevectors, with the long-ranged forces of the Born charges. A mode's diffusivity sums its couplings to the others by the heat flux, and we gave that sum's delta function a Gaussian's standard deviation of 1.3 meV, which is four spacings of the lower half of the modes. The modes have Bose–Einstein statistics, and the structure is frozen at every temperature. Anharmonicity, the long free paths of sound waves, any electrons' heat and a film's interfaces are left out.", "known_error": "It usually reads low, and it failed its check on films. For about 55 bulk oxide glasses at room temperature, it gave a median 0.8 of the measured value, and 0.65 to 1.1 for eight in ten. About a quarter of those were measured as diffusivities, which we multiplied by our own heat capacities. For 19 oxide and nitride films the median was 0.8 too, but that range was 0.5 to 1.6, and it predicted the changes between one laboratory's films no better than assuming none. In–Zn and In–Ga–Zn oxides read 0.45 to 0.75, and no oxide of Hf or Zr could be checked. Other temperatures are nearly unchecked, and the cold values can be much lower still, as Si₃N₄'s was at 100 K.", "at_300_k_w_per_m_k": 0.922, "along_x_y_and_z_at_300_k_w_per_m_k": [0.976, 0.855, 0.935], "by_temperature_w_per_m_k": {"100 K": 0.372, "150 K": 0.565, "200 K": 0.719, "250 K": 0.835, "300 K": 0.922, "400 K": 1.04, "500 K": 1.1, "600 K": 1.14}}, "dielectric_response": {"method": "Perturbation theory in r²SCAN+rVV10 by our DFT code, on a shifted 2×2×2 mesh, with the ions' part from the harmonic modes at Γ. One soft mode can dominate that part in a cell.", "known_error": "These weren't themselves checked against measurements. In 356 oxide cells both constants were a median 2% above those of a method in VASP, whose static constant erred by about 25% against measured oxides. That one was 1.6 to 1.8 times too high for five of nine films with much La or Zr, and only 0.4 to 0.6 of the four highest measured constants, those of Nb₂O₅, SrTa₂O₆, LaLuO₃ and a bismuth borate.", "electronic_dielectric_constant": 3.45, "static_dielectric_constant": 12.1, "mean_born_charges_e": {"Al": 2.99, "Hf": 4.65, "O": -2.09, "Ta": 5.38}}, "run_times": ["r²SCAN+rVV10 relaxation, perturbation theory with a field and Allen–Feldman sums in our DFT code (103 atoms): 513 s on 16 vCPUs (AMD EPYC)."]}